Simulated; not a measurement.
{"formula": "HfZn2", "space_group": "P6_3/mmc", "property": "relaxed structure and formation energy", "method": {"name": "r²SCAN", "program": "dft", "known_error": "On alloys and other crystals with few anions or none in our tests, it missed measured formation enthalpies by 0.05 eV per atom and volumes by 1.5% on average. Its competing phases and elements may have used any of our builds. Put on one zero, their energies agreed within 0.13 meV per atom in nine of ten, but about one magnetic run in fifty ended in another state."}, "notes": ["A learned potential took the relaxation's first steps, and DFT finished it. No distortion of lower symmetry was looked for, except any that an order of spins or orbitals brings, so the crystal may be unstable against one.", "The values with spin–orbit coupling rest on a further run, with no atom moved. All the others leave it out.", "The hull is built from a list of measured and predicted phases of these elements, in the same method. Most of those were relaxed by a learned potential and then loosely by DFT, which in a few left the potential's cell as it was.", "In our tests the cohesive energies of 22 transition metals missed by 0.4 eV per atom on average, and a compound carries its elements' errors in proportion.", "The states at the Fermi level are averaged over about 0.1 eV.", "A crystal with this formula and space group has been made, but this one began from another, predicted structure, and needn't have the same arrangement of atoms.", "The formation energy is relative to hcp Hf and hcp Zn."], "structure": {"cell": {"a": 4.223, "c": 6.431}, "sites": [["Hf", "2b", 0, 0, 0.25], ["Zn", "4f", "1/3", "2/3", 0.0304]], "relaxed_in": "r²SCAN", "before_relaxation": {"source": "a calculated one from the Alexandria database", "space_group": "P6_3/mmc", "cell": {"a": 4.293, "c": 6.384}, "sites": [["Hf", "2b", 0, 0, 0.25], ["Zn", "4f", "1/3", "2/3", 0.0228]]}}, "values": {"formation_energy_eV_per_atom": -0.287, "energy_above_hull_meV_per_atom": 0, "cohesive_energy_eV_per_atom": 3.39, "band_gap_eV": 0.0, "states_at_fermi_level_per_eV_per_atom": 0.22, "unenhanced_sommerfeld_coefficient_mJ_per_K2_per_mol_of_atoms": 0.51, "density_g_per_cm3": 10.34, "volume_Å3_per_atom": 16.56, "magnetic_order": "none", "formation_energy_with_spin_orbit_eV_per_atom": -0.286, "band_gap_with_spin_orbit_eV": 0.0, "states_at_fermi_level_with_spin_orbit_per_eV_per_atom": 0.22, "dimensions_of_bonding": 3, "is_polar": false, "nearest_neighbours_Å": {"Zn–Zn": 2.47, "Hf–Zn": 2.82}, "neighbours": {"Hf": "12 Zn (6 at 2.82 and 6 at 3.03 Å) and 2 Hf at 3.22 Å", "Zn": "4 Zn (3 at 2.47 and 1 at 2.82 Å) and 6 Hf (3 at 2.82 and 3 at 3.03 Å)"}, "lowest_mixture_of_other_formulas": [{"formula": "HfZn3", "space_group": "P6_3/mmc", "share_of_atoms": 0.606, "formation_energy_eV_per_atom": -0.234, "structure_is_from": "the Materials Project"}, {"formula": "Hf6Zn7", "space_group": "R-3m", "share_of_atoms": 0.394, "formation_energy_eV_per_atom": -0.256, "structure_is_from": "OQMD"}], "energy_above_that_mixture_meV_per_atom": -44}, "measured": ["Measured on HfZn2 (cubic Laves, MgCu2 type, Fd-3m): Sommerfeld coefficient 6.6 mJ/(K²·mol of atoms) (zero magnetic field, low-temperature heat capacity).", "Measured on HfZn2 (cubic Laves, MgCu2 type, Fd-3m): band gap 0 eV (a metal, no gap).", "Measured on HfZn2 (Fd-3m): volume 16.34 Å³/atom (diffraction)."], "notes_on_the_results": {"notes": ["Another structure of this formula, a measured one (COD 7221109) in space group Fd-3m, lies 1 meV per atom below the crystal, which counts as a tie, and its volume is about 3% smaller.", "No lower state came from starting with parallel spins.", "Its electrons could fill whole bands, but these overlap the next by at least 1.08 eV."]}, "run_times": {"relaxation_and_ground_state": ["The learned potential PET-MAD, first guess at the structure, which DFT may not use (6 atoms): 15 s on 4 vCPUs (Intel Xeon).", "r²SCAN single point, 5 runs (6 atoms): from 8 s (486 k-points, light settings) to 14 s (1,152 k-points) on 4 vCPUs (Intel Xeon), summing to 57 s.", "r²SCAN relaxation (6 atoms, 486 k-points, 9 steps): 23 s on 4 vCPUs (Intel Xeon).", "r²SCAN single point with band energies (6 atoms, 486 k-points, bands at 188 k-points): 18 s on 4 vCPUs (Intel Xeon).", "r²SCAN single point with density of states (6 atoms, 245 k-points, 1,960-point k-mesh for the density of states): 15 s on 4 vCPUs (Intel Xeon).", "r²SCAN+SOC single point with density of states (6 atoms, 245 k-points, 1,960-point k-mesh for the density of states): 20 s on 16 vCPUs (Intel Xeon).", "Together these used 14 vCPU-minutes."]}}